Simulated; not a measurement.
{"formula": "CaCoO3", "space_group": "C2/c", "property": "Bader charges", "method": {"name": "r²SCAN+U (U = 2.3 eV on Co), with Bader's analysis of the density", "program": "our DFT code", "known_error": "In our tests on over 100 crystals, our DFT code's and VASP's mean charges of an element differed by 0.01 e in the median, and by about 0.3 e at most, in perchlorates, where our DFT code's match a calculation with all the electrons."}, "notes": ["Sites are numbered by element in the order of the structure's list, and are given only where an element's atoms differ by 0.05 e or more.", "A Bader charge is not an oxidation state: in a salt it's usually smaller, and in an alloy it also counts how the atoms share the space.", "Our own script averages the atoms' charges, and gives any maximum of the density on a bond between two like atoms of a non-metal or metalloid to those atoms.", "Electrons between the atoms, as in an electride, count as an atom's unless the density has a maximum there.", "The remaining notes are on the crystal's structure and ground state.", "r²SCAN+U can choose the wrong magnetic order, or give one to a crystal that really has none."], "caution": "The crystal's structure or ground state is in some doubt; see the notes after the results.", "values": {"mean_charges_e": {"Ca": 1.62, "Co": 1.74, "O": -1.12}, "charges_of_unlike_sites_e": {"O1": -1.16, "O2": -1.1}, "mean_basin_volumes_Å3": {"Ca": 11.2, "Co": 6.9, "O": 11.7}}, "structure": {"cell": {"a": 9.147, "b": 5.426, "c": 5.166, "beta": 123.7}, "sites": [["Ca", "4e", 0, 0.2399, 0.25], ["Co", "4c", 0.25, 0.25, 0], ["O", "4e", 0, 0.8136, 0.25], ["O", "8f", 0.225, 0.4395, 0.6958]], "relaxed_in": "r²SCAN+U (U = 2.3 eV on Co)", "starting_structure": "a calculated one from the Alexandria database"}, "ground_state": {"method": "r²SCAN+U", "program": "our DFT code", "energy_above_hull_meV_per_atom": 115, "magnetic_order": "antiferromagnetic", "kind_of_order_is_decided_in_this_method": false}, "notes_on_the_results": {"notes": ["The remaining notes are on the crystal's structure and ground state.", "Another structure of this formula, one from Alexandria in space group P-1, lies 14 meV per atom below the crystal.", "The magnetic order is undecided, since the lowest states are too close to rank with confidence.", "In its magnetic order, a distortion shifts atoms by up to 0.06 Å, which is averaged out in the structure that is given.", "The crystal comes out as a metal with its U, which suits insulators: a U favours moments, and an order of charges or orbitals that would open a gap can be missed."]}, "run_times": {"this_property": ["Our DFT code, r²SCAN+U single point with Bader charges (40 atoms, 240 k-points, spin-polarised): 3.3 min on 16 vCPUs (Intel Xeon)."]}}